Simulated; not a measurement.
{"formula": "Mg8Sn4Bi", "space_group": "Pm-3m", "property": "Bader charges", "method": {"name": "r²SCAN, with Bader's analysis of the density", "program": "our DFT code", "known_error": "In our tests on over 100 crystals, our DFT code's and VASP's mean charges of an element differed by 0.01 e in the median, and by about 0.3 e at most, in perchlorates, where our DFT code's match a calculation with all the electrons."}, "notes": ["Sites are numbered by element in the order of the structure's list, and are given only where an element's atoms differ by 0.05 e or more.", "A Bader charge is not an oxidation state: in a salt it's usually smaller, and in an alloy it also counts how the atoms share the space.", "Our own script averages the atoms' charges, and gives any maximum of the density on a bond between two like atoms of a non-metal or metalloid to those atoms.", "Electrons between the atoms, as in an electride, count as an atom's unless the density has a maximum there.", "The values leave out spin–orbit coupling.", "The remaining notes are on the crystal's structure and ground state.", "r²SCAN puts grey tin, the reference for Sn, about 0.1 eV per atom too far below white tin, the metal (against the real difference in Mehl et al., arXiv:2010.07168). So a metal's formation energy can be about 0.1 eV too high for each Sn atom, as our fit to measured intermetallics also finds, with a wide scatter. That changes its energy above the hull only where elemental Sn is a competing phase."], "values": {"mean_charges_e": {"Mg": 1.47, "Sn": -2.61, "Bi": -1.36}, "charges_of_unlike_sites_e": {"Sn1": -3.08, "Sn2": -2.45}, "mean_basin_volumes_Å3": {"Mg": 8.8, "Sn": 57.6, "Bi": 37.4}}, "structure": {"cell": {"a": 6.969}, "sites": [["Mg", "8g", 0.2434, 0.2434, 0.2434], ["Sn", "1a", 0, 0, 0], ["Sn", "3c", 0, 0.5, 0.5], ["Bi", "1b", 0.5, 0.5, 0.5]], "relaxed_in": "r²SCAN", "starting_structure": "a calculated one from the Alexandria database"}, "ground_state": {"method": "r²SCAN", "program": "our DFT code", "energy_above_hull_meV_per_atom": 129, "magnetic_order": "none"}, "run_times": {"this_property": ["Our DFT code, r²SCAN single point with Bader charges (13 atoms, 256 k-points): 29 s on 4 vCPUs (Intel Xeon)."]}}